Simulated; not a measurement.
{"formula": "BaAg2O2", "space_group": "I4_1/amd", "property": "self-trapping of a carrier as a small polaron", "of": {"carrier": "hole"}, "method": {"name": "r²SCAN supercell at one k-point, searched from several distortions in PBEsol, with the carrier's self-interaction avoided by taking its energy from an orbital of the distorted, neutral cell and its forces from a run with a twentieth of it, and corrected for the cell's size", "program": "VASP 6.6.1, with our DFT code for the permittivities, and pydefect 0.10.1 for the correction", "known_error": "In 34 cases in oxides and halides, of which only three were free holes, it agreed with measurement on whether a carrier traps itself."}, "notes": ["The remaining notes are on the crystal's structure and ground state.", "r²SCAN puts Cu's and Ag's filled d levels too high, so such a compound's gap is typically 0.8 to 1.5 eV too narrow, and can close."], "caution": "Some of these results are doubtful; see the notes after them.", "values": {"trapping_energy_eV": null}, "structure": {"origin_choice": 2, "cell": {"a": 5.856, "c": 10.813}, "sites": [["Ag", "8c", 0, 0, 0], ["Ba", "4b", 0, 0.25, 0.375], ["O", "8e", 0, 0.25, 0.1363]], "relaxed_in": "r²SCAN", "starting_structure": "a calculated one from the Materials Project"}, "ground_state": {"method": "r²SCAN", "program": "our DFT code", "energy_above_hull_meV_per_atom": 17, "magnetic_order": "none"}, "notes_on_the_results": {"notes": ["The supercell has 50 atoms, and its images lie 10.7 Å apart. In that cell, at one mean-value k-point, away from Γ, VASP relaxed three starting distortions with PBEsol, in which none bound the hole, and then the likeliest of them with r²SCAN. In r²SCAN, at that k-point, the undistorted cell's highest filled orbital is 69% on Ag and 31% on O, counting only what lies within spheres about the atoms. The hole's level is the energy of the highest filled orbital of the distorted, neutral cell.", "The numbers below aren't settled, and the hole may not be trapped at all, since it is spread over many atoms, and bound only by the correction for the cell's size.", "The hole may trap itself, but gains only 0.10 eV over a free one at the valence-band top, which is within this method's error. Its level lies 0.55 eV above that edge, and the distortion costs 0.45 eV of that. In this small cell the hole is on the verge of spreading out, so these numbers are for the lowest-energy structure in which it stayed localised. The true polaron may be a little wider, with a slightly different energy, and its level's depth is less certain than usual.", "20% of its orbital is on one Ag, with 36% in all on three more Ag and 9% on one O, up to 5.7 Å away. The first Ag's 2 bonds to O, of 2.07 Å, shorten by 0.04 Å.", "These energies already include pydefect's correction for the cell's small size, mostly for the ions' polarisation beyond it. It lowers the hole's energy by 0.24 eV and deepens its level by 0.45 eV, but those parts depend on the supercell, and only the totals belong to the crystal. The correction uses a high-frequency permittivity of 5.4, and a static permittivity of 10.4 to 19.9 by axis.", "Hopping barrier: not settled, since hops are searched for in PBEsol, which doesn't hold the hole in this state."]}, "run_times": {"this_property": ["Our DFT code, r²SCAN single point (10 atoms, 75 k-points): 5 s on 4 vCPUs (Intel Xeon Platinum 8488C).", "Our DFT code, r²SCAN DFPT Γ-point phonons, permittivity and Born charges with their ground state (10 atoms, 75 k-points, further k-points of its own for the field's response): 18 s on 16 vCPUs (AMD EPYC).", "pydefect, finite-size charge corrections: 3 s on 4 vCPUs (AMD EPYC)."]}}